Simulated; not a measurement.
{"fragment": "Al(C2H5)2Cl", "formula": "AlC4H10Cl", "face": "Al₃Ti(110)", "about": "Part of a network of reactions for the thermal atomic layer deposition of Al3Ti on itself. The slab was cut from the crystal at rev-vdW-DF2's lattice (a = 3.833, c = 8.610 Å), and is 8.1 Å thick, with its lowest 57% of atoms held and Al outermost. In rev-vdW-DF2 it had the lowest surface energy of 23 endings of 9 low-index faces that aren't polar, each in its smallest cell, at chemical potentials midway between those of the film's equilibria with its two neighbouring solids. In rev-vdW-DF2's tests of this slab with Cl, CO and an adatom, a finer k-mesh than the energies' moved an energy of adsorption by up to 0.03 eV (1.9%), a wider cell (where the site was the same) by 0.007 eV (0.5%), and more held layers by 0.07 eV (4.5%), where the percentages are of those energies' mean size.", "method": "Plane-wave PAW DFT. rev-vdW-DF2 made the structures and vibrations, from starts that learned potentials proposed, and r²SCAN+rVV10, optB88-vdW and RPBE are single points on those structures. optB88-vdW is close kin to rev-vdW-DF2, so their agreement shows little, and RPBE has no dispersion, so it binds large fragments too weakly. A star marks what is adsorbed. Each fragment is alone in its cell on a clean face, where a film that grows is crowded and rough. Energies are electronic, with no zero-point energy unless they say so. The slab is Al66Ti18, with its lowest 48 atoms held, in a cell of 1.40 nm² by 27.5 Å, with a dipole correction. Its k-mesh is 2×2 shifted for structures and 3×3 shifted for energies, which are extrapolated from a Gaussian smearing of 0.2 eV. Each energy had a search for lower electronic states. rev-vdW-DF2's also tested for a magnet, and the other methods have spin only where it found one. Free molecules and solids were relaxed in rev-vdW-DF2 too, in cells and meshes of their own, and each method has one cutoff for them and the slab. Atoms count as bonded within 1.22 times the sum of their covalent radii plus 0.1 Å, and hollows of different stacking aren't told apart. Wavenumbers are with the slab held still, so by the reduced mass the stretch of a bond to one of its atoms is too low, by up to about half where that atom is much the lighter.", "search": "The learned potential PET-MAD relaxed 112 starts, which were made by docking it at random sites. It then tried 96 changes to the lowest. Another learned potential relaxed 144 more starts. DFT relaxed 5 of the proposed structures.", "known_errors": ["Against 9 binding energies of H, O and small molecules on Ru, Rh and Ir, derived from measurements, the mean absolute error was 0.33 eV (29% of the mean size) in rev-vdW-DF2, 0.49 (43%) in r²SCAN+rVV10, 0.33 (29%) in optB88-vdW and 0.29 (25%) in RPBE. In rev-vdW-DF2, all of them were too strong. RPBE's error is mostly that of NH₃ and two alkanes, which it binds too weakly or not at all. In rev-vdW-DF2, 7 differences between them of over 0.2 eV (0.61 on average) were 25% off, and 100% had the right sign. So rev-vdW-DF2 missed our pass mark (0.2 eV and 25%, with differences under 50% off and 85% right in sign). Trends between faces are barely tested. No measured case had a halogen, a precursor or a large ligand, or was on Mo or a compound.", "In all 26 whole reactions that were checked against tabulated enthalpies (of metal halides, carbonyls and RuO₄), all four methods put the way from the gaseous precursor to the film too far uphill, by a mean 1.6 to 1.9 eV a molecule (47% to 57% of the mean size). Their spread doesn't show this error, and how it's shared among the steps is unknown.", "A random 75 early fragments were searched again, about three times as hard and from another seed. In rev-vdW-DF2 that found a state over 0.1 eV lower (3% of a mean formation energy) in 6 of them, by at most 0.8 eV. The larger ones among them had had about 50 to 65 starts on PET-MAD, where later ones have 112."], "first_starts_that_became_something_else_on_PET-MAD": {"Al(C2H5)Cl* + C2H5*": 43, "Al(C2H5)2* + Cl*": 1}, "adsorption_energy_eV": {"reaction": "Al(C2H5)2Cl(g) → Al(C2H5)2Cl*", "rev-vdW-DF2": -1.27, "r²SCAN+rVV10": -1.33, "optB88-vdW": -1.29, "RPBE": -0.24, "range": "1.09 eV, 106% of their mean size (0.06 eV without RPBE)", "signs": "agree"}, "formation_energy_eV": {"reaction": "Al(solid) + 4 CH4(g) + HCl(g) → Al(C2H5)2Cl* + 3.5 H2(g)", "rev-vdW-DF2": 0.46, "r²SCAN+rVV10": 0.68, "optB88-vdW": 0.21, "RPBE": 1.9, "range": "1.69 eV, 208% of their mean size (0.47 eV without RPBE)", "signs": "agree"}, "desorption": {"about": "Whole, by detailed balance with an ideal gas, assuming that every collision sticks with no barrier, on 15 sites a nm². It may react sooner. The adsorbate's atoms vibrate harmonically on a rigid slab, with imaginary modes and those under 50 cm⁻¹ raised to that, which understates the entropy of what is loosely bound.", "°C": [200, 300, 400], "rev-vdW-DF2_zero_point_change_on_adsorbing_eV": -0.01, "free_energy_of_adsorption_at_10_Pa_eV": {"rev-vdW-DF2": [0.05, 0.32, 0.58], "r²SCAN+rVV10": [-0.01, 0.26, 0.52], "optB88-vdW": [0.03, 0.3, 0.56]}, "log10_rate_constant_per_s": {"rev-vdW-DF2": [4.4, 6.6, 8.1], "r²SCAN+rVV10": [3.8, 6.1, 7.7], "optB88-vdW": [4.2, 6.4, 8.0], "range": [0.6, 0.5, 0.4]}, "unbound_at_this_structure_or_too_weakly_bound_for_a_rate_in": ["RPBE"]}, "in_rev-vdW-DF2": {"bonded": "Al to 2 Al and 1 Ti; Cl to 1 Al", "bonds_to_the_slab_Å": {"Al1–Al(s)": [2.98, 3.02], "Al1–Ti(s)": [3.07], "Cl16–Al(s)": [2.32]}, "own_bonds_Å": {"Al1–C2": 2.0, "C2–C5": 1.54, "Al1–C9": 2.03, "C9–C12": 1.54, "Al1–Cl16": 2.48}, "bader_charge_e": -0.66, "bader_charges_e": {"Al1": 1.7, "C2": -0.64, "C5": 0.02, "C9": -0.65, "C12": 0.03, "Cl16": -0.88}, "work_function_eV": {"clean": 4.3, "with_it": 4.48}, "d_band_centre_of_the_bonded_atoms_when_clean_eV": 1.23, "largest_move_of_a_slab_atom_Å": 0.13, "wavenumbers_cm-1": "35 44 53 75 87 94 106 118 121 139 178 183 196 229 276 302 490 568 596 610 884 902 919 928 957 970 1148 1155 1204 1220 1349 1361 1373 1389 1423 1441 1445 1452 2857 2863 2900 2901 2925 2932 2943 2983 2987 3007", "structure_Å": "Al1 0.00 0.00 1.82; C2 -1.70 0.04 2.87; H3 -1.56 -0.64 3.72; H4 -2.55 -0.37 2.29; C5 -2.06 1.44 3.39; H6 -2.20 2.18 2.57; H7 -1.28 1.85 4.04; H8 -3.01 1.45 3.96; C9 1.49 1.01 2.75; H10 2.46 0.77 2.29; H11 1.38 2.11 2.64; C12 1.54 0.68 4.25; H13 1.74 -0.39 4.41; H14 2.33 1.24 4.77; H15 0.59 0.91 4.76; Cl16 0.89 -2.23 2.43; Ti(s) -0.27 -0.06 -1.24; Al(s) 1.09 2.09 -0.01; Al(s) 1.11 -2.24 0.12"}, "doubts": ["Some of these results are doubtful; see the notes after them."], "notes_on_the_results": {"doubts": ["In DFT 4 of its 5 starts didn't stay whole, and the lowest of those became Al(C2H5)Cl* + C2H5*, so this minimum may be a high and short-lived one, whose energy is no guide to how strongly the face binds it."]}, "run_times": ["a search for a fragment's poses with the learned potential PET-MAD (100 atoms): 814 s on 16 vCPUs (Intel Xeon).", "relaxations with a learned potential, and not DFT (100 atoms): 65 s on one shared H100.", "rev-vdW-DF2 relaxation of a slab, 6 runs (84 to 100 atoms): 22 to 470 s each on 16 vCPUs (AMD EPYC, Intel Xeon).", "rev-vdW-DF2 single point on a slab, with a search for lower electronic states, 3 runs (84 to 100 atoms): 15 to 358 s each on 16 vCPUs (AMD EPYC, Intel Xeon).", "r²SCAN+rVV10 single point on a slab, with a search for lower electronic states, 2 runs (84 to 100 atoms): 85 to 109 s each on 16 vCPUs (AMD EPYC).", "optB88-vdW single point on a slab, with a search for lower electronic states, 2 runs (84 to 100 atoms): 29 to 124 s each on 16 vCPUs (AMD EPYC).", "RPBE single point on a slab, with a search for lower electronic states, 2 runs (84 to 100 atoms): 21 to 38 s each on 16 vCPUs (AMD EPYC).", "rev-vdW-DF2 force constants of an adsorbate by finite differences in the DFT code, 3 runs (100 atoms): 772 to 1,850 s each on 16 vCPUs (Intel Xeon)."]}